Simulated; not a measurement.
{"formula": "(NH4)2SiF6", "space_group": "P6_3mc", "property": "phonon spectrum", "method": {"name": "harmonic phonons by finite displacements in r²SCAN+rVV10", "program": "Our DFT code for the forces and phonopy 4.13 for the interpolation, with our own scripts for the force constants and sums", "known_error": "In our tests of r²SCAN, 11 of 136 crystals with a measured structure had an imaginary mode, and in 7 crystals whose lowest mode was at 20i to 73i cm⁻¹, VASP's lay within 9 cm⁻¹ of it."}, "notes": ["The force constants are from frozen waves at 4 distinct wavevectors, on a superlattice that is at least 11 Å across.", "The LO–TO splitting is from Born charges and ε∞ found by perturbation theory in our DFT code with r²SCAN.", "The optical frequencies at Γ are without the shift of the longitudinal modes.", "The zone's boundary is listed only where a wave doubles the cell.", "The low modes, which move whole molecules or free atoms against one another, weren't tested against measurement.", "The dispersion's lines are in the reciprocal axes of the conventional cell, and run from Γ up to the wave that doubles the primitive cell. A point with * is interpolated, which is least sure for the lowest branches, and can make a real mode imaginary. At ζ = 0 the longitudinal modes have their shift for that direction. Only the lowest and the highest modes are listed, and … stands for the rest.", "A negative frequency is an imaginary one.", "The remaining notes are on the crystal's structure and ground state.", "In a crystal of molecules, the gap in r²SCAN+rVV10 was typically 35 to 45% narrower than by G₀W₀ in our tests."], "caution": "Some of these results are doubtful; see the notes after them.", "structure": {"cell": {"a": 5.723, "c": 9.148}, "sites": [["N", "2a", 0, 0, 0], ["N", "2b", "1/3", "2/3", 0.2238], ["H", "2a", 0, 0, 0.3884], ["H", "2b", "1/3", "2/3", 0.3352], ["H", "6c", 0.0974, 0.9026, 0.5366], ["H", "6c", 0.4302, 0.5698, 0.1862], ["Si", "2b", "1/3", "2/3", 0.8499], ["F", "6c", 0.1931, 0.8069, 0.7424], ["F", "6c", 0.4734, 0.5266, 0.9563]], "relaxed_in": "r²SCAN+rVV10", "starting_structure": "a measured one from the Crystallography Open Database"}, "values": {"has_imaginary_modes": true, "most_imaginary_frequency_cm-1": -187, "most_imaginary_at": "Γ", "highest_frequency_cm-1": 3524, "optical_frequencies_at_gamma_cm-1": [-187, -186, -109, -109, -91, -91, 67, 67, 92, 92, 99, 99, 118, 119, 119, 126, 133, 136, 136, 154, 193, 193, 193, 204, 204, 219, 219, 234, 234, 235, 235, 247, 268, 276, 276, 277, 280, 281, 281, 400, 400, 402, 402, 404, 405, 459, 459, 465, 469, 469, 471, 471, 473, 473, 478, 642, 642, 696, 698, 698, 709, 709, 777, 1429, 1429, 1431, 1431, 1437, 1437, 1447, 1447, 1452, 1452, 1466, 1512, 1673, 1673, 1682, 1682, 1723, 1723, 1737, 1737, 3382, 3386, 3412, 3413, 3469, 3469, 3469, 3469, 3486, 3488, 3488, 3489, 3489, 3491, 3513, 3523], "highest_longitudinal_frequency_at_gamma_cm-1": 3524, "frequencies_at_zone_boundary_cm-1": {"A": [-187, -187, -96, -96, -96, -96, 44, 44, 44, 44, 87, 87, 97, 97, 97, 97, 122, 122, 124, 124, 124, 124, 191, 191, 200, 200, 200, 200, 218, 218, 235, 235, 235, 235, 278, 278, 279, 279, 279, 279, 283, 283, 401, 401, 401, 401, 404, 404, 465, 465, 465, 465, 471, 471, 471, 471, 480, 480, 642, 642, 703, 703, 703, 703, 780, 780, 1429, 1429, 1435, 1435, 1435, 1435, 1448, 1448, 1448, 1448, 1513, 1513, 1678, 1678, 1678, 1678, 1730, 1730, 1730, 1730, 3385, 3385, 3413, 3413, 3469, 3469, 3469, 3469, 3489, 3489, 3489, 3489, 3491, 3491, 3523, 3523], "M": [-178, -161, -101, -87, -56, -27, 31, 63, 64, 76, 80, 98, 99, 104, 118, 122, 124, 126, 129, 131, 139, 147, 161, 164, 190, 192, 194, 207, 212, 228, 237, 243, 244, 245, 267, 267, 274, 278, 281, 282, 283, 283, 398, 398, 400, 401, 405, 408, 466, 471, 473, 473, 474, 476, 480, 481, 485, 490, 641, 642, 701, 709, 721, 721, 738, 764, 1414, 1419, 1423, 1431, 1432, 1434, 1445, 1453, 1455, 1461, 1490, 1495, 1668, 1693, 1697, 1702, 1707, 1710, 1712, 1718, 3382, 3385, 3412, 3413, 3468, 3469, 3469, 3470, 3486, 3488, 3488, 3488, 3501, 3507, 3515, 3518], "L": [-172, -172, -70, -70, -52, -52, 45, 45, 68, 68, 84, 84, 92, 92, 122, 122, 123, 123, 138, 138, 145, 145, 160, 160, 191, 191, 198, 198, 221, 221, 240, 240, 244, 244, 268, 268, 277, 277, 281, 281, 283, 283, 398, 398, 399, 399, 407, 407, 471, 471, 473, 473, 475, 475, 480, 480, 488, 488, 642, 642, 706, 706, 711, 711, 757, 757, 1421, 1421, 1426, 1426, 1427, 1427, 1451, 1451, 1458, 1458, 1494, 1494, 1680, 1680, 1700, 1700, 1709, 1709, 1716, 1716, 3384, 3384, 3412, 3412, 3469, 3469, 3469, 3469, 3487, 3487, 3488, 3488, 3502, 3502, 3518, 3518]}, "dispersion_cm-1": {"(ζ, 0, 0)": {"ζ = 0": [-187, -186, -109, -109, -91, -84, 0, 0, 0, 67, 67, 92, 92, 99, 109, 118, 119, 120, 126, 133, "…", 3489, 3489, 3491, 3509, 3513, 3523], "ζ = 1/4*": [-181, -171, -106, -106, -72, -52, -21, 39, 67, 72, 80, 83, 90, 96, 101, "…", 3489, 3496, 3509, 3513, 3521], "ζ = 1/2": [-178, -161, -101, -87, -56, -27, 31, 63, 64, 76, 80, 98, 99, 104, 118, "…", 3488, 3501, 3507, 3515, 3518]}, "(ζ, ζ, 0)": {"ζ = 0": [-187, -186, -109, -109, -91, -84, 0, 0, 0, 67, 67, 92, 92, 99, 109, 118, 119, 120, 126, 133, "…", 3489, 3489, 3491, 3509, 3513, 3523], "ζ = 1/3*": [-170, -170, -98, -98, -42, -4, -4, 43, 87, 87, 94, 98, 100, 100, 118, 123, 123, 128, 134, 134, 146, 146, "…", 3486, 3488, 3492, 3504, 3504, 3516, 3516], "ζ = 1/2": [-178, -161, -101, -87, -56, -27, 31, 63, 64, 76, 80, 98, 99, 104, 118, "…", 3488, 3501, 3507, 3515, 3518]}, "(0, 0, ζ)": {"ζ = 0": [-187, -186, -109, -109, -91, -91, 0, 0, 0, 67, 67, 92, 92, 99, 99, 118, 119, 119, 126, 133, 136, 136, 186, 193, 193, "…", 3489, 3489, 3491, 3492, 3523, 3524], "ζ = 1/4*": [-187, -186, -105, -105, -92, -92, 23, 23, 46, 60, 60, 94, 94, 98, 98, 119, 120, 120, 120, 125, 131, 131, 187, "…", 3489, 3489, 3491, 3492, 3523, 3524], "ζ = 1/2": [-187, -187, -96, -96, -96, -96, 44, 44, 44, 44, 87, 87, 97, 97, 97, 97, 122, 122, 124, 124, 124, 124, 191, 191, 200, 200, 200, 200, 218, 218, 235, 235, 235, 235, 278, 278, 279, 279, 279, 279, 283, 283, 401, 401, 401, 401, "…", 3413, 3413, 3469, 3469, 3469, 3469, 3489, 3489, 3489, 3489, 3491, 3491, 3523, 3523]}}, "density_of_states": {"bin_width_cm-1": 200, "percent_of_modes": [20, 17, 14, 8, 0, 0, 0, 12, 8, 0, 0, 0, 0, 0, 0, 0, 2, 14], "percent_imaginary": 6.0}, "mean_frequency_cm-1": null, "zero_point_energy_meV_per_atom": null, "vibrational_entropy_J_per_K_mol_atoms": null, "isochoric_heat_capacity_J_per_K_mol_atoms": null}, "ground_state": {"method": "r²SCAN+rVV10", "program": "our DFT code", "energy_above_hull_meV_per_atom": 0, "magnetic_order": "none"}, "notes_on_the_results": {"notes": ["There are imaginary modes at 4 of the 4 wavevectors that were calculated. The lowest calculated mode is 187i cm⁻¹ at Γ. It has 99% of its kinetic energy on H, and moves the atoms mostly perpendicular to c. H moves furthest. So the crystal would distort at 0 K, unless zero-point motion prevents it. Heat can make such a structure stable, which harmonic phonons can't show.", "The sums over the modes don't count as values, since they need every mode to be real. With every imaginary mode, which is 6.0% of all, taken as a real one of the same size, the sums over the zone give a mean frequency of 1041 cm⁻¹, a zero-point energy of 193.7 meV per atom, and at 298 K an entropy of 16.4 and a heat capacity of 13.3 J/(K·mol of atoms). The lowest gap in the spectrum runs from 249 to 259 cm⁻¹.", "The remaining notes are on the crystal's structure and ground state.", "Its volume ends 10% smaller than in the measured structure from which it began. The calculation leaves out thermal and zero-point expansion."]}, "run_times": {"this_property": ["Our DFT code, r²SCAN+rVV10 single point (34 atoms, 4×4×4 k-mesh): 17 s on 4 vCPUs (Intel Xeon).", "Our DFT code, r²SCAN+rVV10 single point, 99 runs: from 6 s (34 atoms, 4×4×4 k-mesh) to 38 s (68 atoms, 32 k-points) on 16 vCPUs, summing to 29 min.", "Our DFT code, r²SCAN DFPT permittivity and Born charges with their ground state (34 atoms, 48 k-points, further k-points of its own for the field's response): 8 s on 16 vCPUs (AMD EPYC).", "phonopy, phonon spectrum and thermal properties from given force constants (34 atoms): 24 s on 4 vCPUs (Intel Xeon).", "phonopy, phonon density of states from given force constants (34 atoms): 8 s on 4 vCPUs (Intel Xeon).", "phonopy, phonon dispersion from given force constants (34 atoms): 2 s on 4 vCPUs (Intel Xeon).", "Together these used 7.9 vCPU-hours."]}}